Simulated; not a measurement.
{"formula": "CaMnSi2O6", "space_group": "C2/c", "property": "magnetocrystalline anisotropy and orbital moments", "method": {"name": "r²SCAN with spin–orbit coupling, in the projected form, by second variation", "program": "dft", "known_error": "On insulators with first-row d³ or high-spin d⁵ ions in our tests, it missed the measured anisotropy by up to 0.35 meV per magnetic atom. On eight of those in the DFT code, second variation missed by up to 0.13 meV, which was half of that crystal's measured value, and gave the wrong sign for one with a tiny anisotropy. r²SCAN has no unique form for spins that can tilt. On 60 random magnets with small cells, in the DFT code but with older PAW data and coarser k-meshes, the spin–orbit part in its multicollinear form, which we trust less, differed from the projected form's by a median of 21%, and had the other sign for 6. In the projected form, second variation came within 10% of self-consistent runs for 56 of the 58 of those that had both."}, "notes": ["The anisotropy is for 0 K, and includes the dipolar energy.", "An element's sites are numbered as they come in the structure.", "The remaining notes are on the crystal's structure and ground state.", "In our tests on oxides of divalent Mn or Ni, the gap in r²SCAN with a U was mostly too narrow, by up to 1.8 eV.", "r²SCAN+U can choose the wrong magnetic order, or give one to a crystal that really has none."], "caution": "Some of these results are doubtful; see the notes after them.", "values": {"anisotropy_constant_MJ_per_m3": 0.044, "anisotropy_energy_meV_per_magnetic_atom": 0.032, "easy_axis": "[1 0 0.42]", "hard_axis": "[0.02 0 1]", "direction_is_clear_of_the_known_error": false}, "structure": {"cell": {"a": 9.952, "b": 9.127, "c": 5.287, "beta": 105.08}, "sites": [["Ca", "4e", 0, 0.1987, 0.25], ["Mn", "4e", 0, 0.5951, 0.25], ["Si", "8f", 0.2125, 0.092, 0.7619], ["O", "8f", 0.1206, 0.4067, 0.1548], ["O", "8f", 0.1367, 0.2434, 0.6703], ["O", "8f", 0.1519, 0.0191, 0.0012]], "relaxed_in": "r²SCAN+U (U = 1.7 eV on Mn)", "starting_structure": "a measured one from the Crystallography Open Database"}, "ground_state": {"method": "r²SCAN+U", "program": "dft", "energy_above_hull_meV_per_atom": 0, "magnetic_order": "antiferromagnetic"}, "notes_on_the_results": {"notes": ["In the calculated order, spins are opposed in all of the Mn–Mn pairs at 3.16 Å. The real crystal's pattern can be another.", "Spin–orbit coupling is added to the collinear state by second variation. In r²SCAN the spin moments within atomic spheres are Mn ±4.19, O2 ±0.03 μB. This calculation leaves out the U, so its moments and gap differ from the ground state's. Without spin–orbit coupling, and on a rough k-mesh, the gap is about 3.1 eV.", "The easiest direction comes out as [1 0 0.42]. Spins along b cost 0.0322 meV per magnetic atom more, and along [0.02 0 1], the hardest, 0.0636. The barrier between the first two is K = 0.044 MJ/m³. K is less than semilocal functionals usually miss by in an insulator, so which direction is easier isn't settled.", "In meV per magnetic atom, the energy along b less that along [1 0 0.42] is made of +0.0052 from spin–orbit coupling in second variation and +0.0270 from the dipolar fields between the atoms (without a sample's shape). Half the change in each element's spin–orbit energy is Ca −0.0002, Mn +0.0012, Si +0.0017, O +0.0024. That splits what two elements cause together equally between them, and would add up to the first part if second order were exact.", "Orbital moments projected on orthogonalised (Löwdin) atomic orbitals are all under 0.002 μB.", "The dipolar part is summed over the spin density of the run without spin–orbit coupling. It leaves out each atom's field on itself, taking an atom to be all the points that lie nearest to it. With touching spheres as the atoms, it would be +0.0292 meV per magnetic atom, in place of +0.0270.", "In its projected form, r²SCAN sees the spin density only along the direction that is being tested, so a tilt of the spins away from that direction has no exchange field.", "The finest k-mesh has 384 points, with a smearing of 0.05 eV. The directions are compared by their free energies at that smearing. The PAW data and the cutoff, of 594 eV, are the defaults of the DFT code."]}, "run_times": {"this_property": ["r²SCAN single point (20 atoms, 48 k-points, spin-polarised): 42 s on 4 vCPUs (Intel Xeon).", "NumPy and SciPy, dipolar sum over the spin density: 21 s on 4 vCPUs (Intel Xeon).", "r²SCAN single point with force-theorem magnetic anisotropy, continued from the converged state (20 atoms, 48 k-points, 384-point k-mesh for the non-self-consistent bands, spin-polarised): 6.4 min on 4 vCPUs (Intel Xeon).", "Together these used 30 vCPU-minutes."]}}